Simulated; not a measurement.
{"formula": "Ni4B3", "space_group": "C2/c", "property": "dilute substitutional solute", "of": {"solute": "Al"}, "method": {"name": "r²SCAN supercell, relaxed in a fixed cell and corrected for its strain", "program": "dft", "known_error": "In pure non-magnetic metals, plain r²SCAN missed 22 measured heats of solution by 0.13 eV on average and up to 0.5, 32 changes of volume by 0.6 Å³ and up to 3.8, with transition metals' the worst, and 18 bindings with a vacancy by 0.07 eV and up to 0.2, and all three heats at saturation were 0.3 to 0.7 eV too high; no compound was checked."}, "notes": ["One atom of Al took the place of one of Ni or B in a supercell of 84 atoms that repeats every 9.3 Å, and the atoms were relaxed in the fixed cell. Each of four unlike sites was calculated.", "An element's sites are numbered in the order in which the structure lists them."], "values": {"replaces": "Ni", "site": ["Ni", "8f", 0.0455, 0.2478, 0.4959], "heat_of_solution_from_its_element_eV": -0.18, "chemical_potential_of_the_replaced_atom_for_that_heat_from_its_element_eV": -0.48, "heat_of_solution_at_saturation_eV": 0.85, "change_of_volume_Å3_per_solute_atom": 3.1}, "structure": {"cell": {"a": 6.302, "b": 4.856, "c": 7.796, "beta": 101.69}, "sites": [["Ni", "8f", 0.0455, 0.2478, 0.4959], ["Ni", "8f", 0.207, 0.4288, 0.7914], ["B", "4e", 0, 0.919, 0.25], ["B", "8f", 0.2353, 0.0759, 0.9399]], "relaxed_in": "r²SCAN", "starting_structure": "a measured one from the Crystallography Open Database"}, "ground_state": {"method": "r²SCAN", "program": "dft", "energy_above_hull_meV_per_atom": 0, "magnetic_order": "none"}, "notes_on_the_results": {"notes": ["Its heat of solution on Ni1 is −0.18 eV, counted from fcc Al (space group Fm-3m), so dissolving it gives off heat. That is for the growth of the host that favours the solute most, with a chemical potential, counted from the element at 0 K, of −0.48 eV for Ni, in equilibrium with solid NiB from the Materials Project. The heat would be −0.03 eV on Ni2, 0.06 eV on B1 and 1.61 eV on B2, in the growth that favours each. So those differences needn't be site preferences. The Al prefers the site of Ni1 to that of B1 by 0.46 eV where the host is grown poorest in Ni, and the site of Ni1 to that of B1 by 0.07 eV where it is poorest in B. At saturation the heat on Ni1 is 0.85 eV, with chemical potentials, counted from the elements at 0 K, of −1.03 eV for Al and −0.48 eV for Ni, in equilibrium with solid NiB from the Materials Project and solid Ni₁₂AlB₈ from the Materials Project. The higher the heat at saturation, the less dissolves.", "With the Al on Ni1, relaxing moves the nearest atoms: 6 B by 0.10 Å outwards on average; 2 Ni by 0.05 Å inwards. The Al ends 0.18 Å off the site, and as nearest neighbours has 6 B at 2.19 to 2.47 Å and 7 Ni at 2.45 to 2.61 Å. By the cell's stress and the host's bulk modulus, each atom of Al would swell the crystal by 3.1 Å³, or 37% of a mean atom's volume. This state has no moments, and no run started with one on the solute.", "On Ni2 the Al would change the volume by +2.6 Å³, and has 5 B at 2.13 to 2.30 Å and 5 Ni at 2.41 to 2.53 Å. On B1 it would change the volume by +6.6 Å³, ends 0.51 Å off the site, and has 2 B at 2.10 Å and 7 Ni at 2.21 to 2.51 Å. On B2 it would change the volume by +9.4 Å³, and has 2 B at 2.08 to 2.18 Å and 7 Ni at 2.17 to 2.34 Å.", "No site between the atoms was calculated. Each cell was relaxed again after the Al had been pushed 0.3 Å off its place, so that no symmetry could hold it. That gained no more than 0.02 eV. A lower form may still have been missed. Zero-point motion and the entropy of vibrations are left out."]}, "run_times": {"this_property": ["Choice of a supercell: 1 s on 16 vCPUs (AMD EPYC).", "r²SCAN single point (14 atoms, 1,296 k-points): 20 s on 16 vCPUs (AMD EPYC).", "r²SCAN single point, 10 runs: from 20 s (14 atoms, 1,296 k-points) to 8.0 min (84 atoms, 216 k-points) on 16 vCPUs (AMD EPYC), summing to 40 min.", "r²SCAN relaxation in a fixed cell, 12 runs (84 atoms, 3×3×3 k-mesh): from 86 s (4 steps) to 3.4 min (7 steps) on 16 vCPUs (AMD EPYC), summing to 22 min.", "Together these used 17 vCPU-hours.", "Its runs, timed or not, include those on the perfect crystal, but not any shared ones behind its elements' energies and its competing phases."]}}